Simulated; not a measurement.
{"subject": "Segregation of Ag in place of Si to the (011) twin boundary of TiSi2 (C54)", "series": ["Guests in place of Si at the (011) twin boundary of TiSi2 (C54), in which the guest changes", "Ag in place of Si at the grain boundaries of TiSi2 (C54), in which the boundary changes"], "method": "Plane-wave PAW r²SCAN, at a cutoff of 420 eV, with no spin–orbit coupling, zero-point energy or entropy. The periodic cell has 192 sites and one guest for every 1.13 nm² of the boundary, 11.2 Å from its images. Its size is fixed, and its second boundary, whose atoms are held, is 12.0 Å away. The learned potential PET-MAD proposed forms at the boundary from 20 starts. r²SCAN relaxed 2 of those forms, mostly the likeliest to be lowest. The perfect crystal, in a cell of 96 sites, was searched likewise. Throughout, the perfect crystal included, the guest replaces one Si atom. It may prefer another sort of site, which isn't compared here. A guest beside a vacancy wasn't tried, and a large one may lie lower there. Relaxations ran to 0.015 eV/Å, looser than the program's default, on 4 k-points with a Gaussian smearing of 0.25 eV. Each energy is a single point on 22 k-points, at a smearing of 0.15 eV, with a search for lower electronic states, extrapolated to no smearing. In those the program solves a few k-points and interpolates to the rest, which isn't its default, and the search's trials take a coarser mesh. The other cells' meshes are about as dense. The other methods are such single points on r²SCAN's lowest structures, scaled to their own volume of TiSi2: PBEsol (330 eV, lengths × 0.996) and RPBE (330 eV, lengths × 1.0114). Neighbours are an element's atoms up to 1.25 times as far as its nearest. A segregation energy is a form's energy less that of the guest's lowest form in the perfect crystal, so a negative one means that the boundary binds it. Whether the guest would dissolve or precipitate isn't tested.", "known_errors": "In our tests on 6 cases in conducting compounds, twice the area moved the lowest segregation energy by 0.03 eV on average (3% of the mean size, and at most 0.05 eV), and the change in the work of separation by 0.02 eV on average (2% of the mean size, and at most 0.03 eV). Harder searches on other potentials found a form over 0.05 eV lower, in the bulk or at the boundary, in 1 of 20 random cases, and on the faces in 1 of 20. The wider cells were of NiAl, RuAl and TiN, the searches were in those, ZrN and TaN, and neither had a silicide or an antisite.", "lab_check": "Too few measurements could be compared to pass or fail our segregation energies in conducting compounds. Against the only one, a loosely measured free energy in NiAl, r²SCAN bound the guest too strongly, by 438% of the measured size.", "clean_boundary": {"method": "r²SCAN", "crystal": "C54", "disorientation_deg": 88.03, "energy_J_m2": 0.273, "excess_volume_A": 0.12, "work_of_separation_J_m2": 3.71, "roomiest_hole_radius_A": 2.19, "roomiest_hole_radius_in_the_bulk_A": 1.74, "repeat_in_coincidence_cells": 1, "found_by": "A search of 1,394 trials on interatomic potentials, ranked by the learned PET-MAD, varied the grains' slide, the boundary's number of atoms and its repeat, at the crystal's composition. r²SCAN relaxed the lowest candidates, and this is the lowest of those that ended soundly, or the simplest that ties with it."}, "in_the_perfect_crystal": [{"form": "in place of Si", "r²SCAN": {"site_without_the_guest": {"neighbours": "5 Si at a mean 2.66 Å and 5 Ti at a mean 2.67 Å", "Voronoi_volume_A3": 13.9}, "guest_to_neighbours_A": {"Si": [2.59, 2.59, 2.68, 2.75, 2.75, 3.15, 3.15, 3.17, 3.17], "Ti": [2.66, 2.66, 2.78, 2.79, 2.85]}, "guest_Voronoi_volume_A3": 14.6, "largest_move_of_the_host_A": 0.12, "guest_Bader_charge_e": -0.58}}], "at_the_boundary": [{"form": "in place of Si, 1.1 Å from the plane", "such_places_per_nm2": 14.13, "r²SCAN": {"site_without_the_guest": {"neighbours": "4 Si at a mean 2.55 Å and 5 Ti at a mean 2.67 Å", "Voronoi_volume_A3": 14.1}, "guest_to_neighbours_A": {"Si": [2.38, 2.58, 2.66, 2.73], "Ti": [2.62, 2.72, 2.8, 2.81, 2.86]}, "guest_Voronoi_volume_A3": 15.2, "largest_move_of_the_host_A": 0.17, "guest_Bader_charge_e": -0.66, "segregation_energy_eV": -0.37}}, {"form": "in place of Si, 2.0 Å from the plane", "such_places_per_nm2": 14.13, "r²SCAN": {"site_without_the_guest": {"neighbours": "5 Si at a mean 2.63 Å and 5 Ti at a mean 2.69 Å", "Voronoi_volume_A3": 14.1}, "guest_to_neighbours_A": {"Si": [2.53, 2.64, 2.65, 2.67, 2.71, 3.12], "Ti": [2.71, 2.72, 2.8, 2.82, 2.84]}, "guest_Voronoi_volume_A3": 14.9, "largest_move_of_the_host_A": 0.18, "guest_Bader_charge_e": -0.63, "segregation_energy_eV": -0.27}}], "lowest_form": {"segregation_energy_eV": {"r²SCAN": -0.37, "PBEsol": -0.36, "RPBE": -0.33}, "agreement": "The methods agree on the sign. In r²SCAN, PBEsol and RPBE the boundary binds the guest. They span 0.04 eV, or 11% of the largest."}, "cohesion": {"method": "The cell is parted at the weakest cut that was found for the clean boundary (others may be as weak) by 13 Å of vacuum, with a dipole correction, and relaxed. The change in the work of separation is the guest's energy on the faces less that in its lowest form at the boundary (Rice and Wang's measure), so a positive one strengthens it and a negative one embrittles it. This is ideal brittle parting, with no plasticity, and it matters only as far as the guest gathers there. r²SCAN relaxed 3 of the potential's forms on the faces.", "lab_check": "Too few measurements could be compared to pass or fail our changes to cohesion in conducting compounds. r²SCAN had the right sign for 0 of 2 guests that mechanical tests find to strengthen NiAl's boundaries, or for 2 of 2 with the guest left where the cut finds it. No other compound was checked.", "doubts": ["Some of these results are doubtful; see the notes after them."], "with_the_guest_in_its_lowest_form_on_or_just_under_either_face": {"form": "in place of Si, 0.2 Å beyond the outermost plane of a face", "r²SCAN": {"site_without_the_guest": {"neighbours": "2 Si at a mean 2.38 Å and 2 Ti at a mean 2.62 Å"}, "guest_off_that_site_A": 0.76, "guest_to_neighbours_A": {"Si": [2.58, 2.58, 2.61], "Ti": [2.81, 2.88, 3.26]}, "largest_move_of_the_host_A": 0.29, "guest_Bader_charge_e": -0.29, "change_in_work_function_eV": -0.09, "segregation_energy_eV": -2.15}, "change_in_work_of_separation_eV_per_guest": {"r²SCAN": -1.77, "PBEsol": -1.78, "RPBE": -1.76}, "at_this_coverage": {"r²SCAN": {"J_m2": -0.25, "percent_of_the_clean_work": -6.8}}, "agreement": "The methods agree on the sign. In r²SCAN, PBEsol and RPBE it lowers the work of separation of the boundary. They span 0.02 eV, or 1% of the largest."}, "with_the_guest_left_where_that_cut_finds_it": "the same form", "notes_on_the_results": {"doubts": ["Relaxed again without the guest, the host of the lowest form on the faces ends in another form, 0.25 eV below the clean parted cell in r²SCAN. The guest's energies there count from that host. If it takes that form only once the guest has gone, they're too high by as much."]}}, "structure": {"about": "The lowest form at the boundary, relaxed in r²SCAN, in Å, from the guest outwards. The boundary is normal to z.", "cell": [[9.558, 5.923, 0.0], [-9.558, 5.923, 0.0], [0.0, 0.0, 23.911]], "atoms": "Ag 0.00 0.00 0.00; Si 0.15 -0.03 2.37; Si 1.24 2.06 -0.95; Ti -1.23 1.13 -2.03; Si -2.32 -0.95 -0.89; Ti 1.22 -2.13 1.18; Si 2.38 -0.99 -0.89; Ti -2.38 0.97 1.12; Ti 0.03 -1.96 -2.01; Ti 2.46 0.94 1.11; Si 1.19 0.16 -2.83; Si -1.15 2.92 -0.07; Si -1.16 -2.96 -0.06; Si -1.17 2.96 2.25; Si 1.22 2.02 3.10; Si -1.18 -2.96 2.26; Si -2.34 -0.96 3.09; Si 2.44 -0.99 3.12; Si -3.57 2.00 -0.92; Si -1.18 -0.87 -3.95; Si 1.22 -3.93 -0.90; Ti 1.18 3.90 1.10; Ti 3.59 1.07 -1.94; Ti -3.60 -2.03 1.10; Ti -1.18 1.07 4.13; Si 0.04 2.12 -3.95; Ti 0.03 4.06 -1.95; Ti 0.05 -1.92 4.16; Si -3.56 0.14 -2.89; Si 3.60 2.96 -0.06; Si 3.61 -2.97 -0.06; Si -2.38 -2.82 -2.89; Si 2.41 -2.82 -2.89; Si -4.73 0.01 -0.06; Si 4.81 0.00 -0.05; Si 2.41 3.11 -2.89; Si -2.39 3.14 -2.91; Si -3.57 2.00 3.11; Si 3.60 2.97 2.25; Si 1.22 -3.96 3.13; Si 3.62 -2.98 2.26; Si 1.24 0.13 5.09; Si -4.74 0.00 2.26; Si 4.83 0.00 2.25; Ti 1.21 -1.79 -4.88; Ti -1.18 -4.85 -1.94; Si 3.60 -0.87 -3.93; Ti -4.74 -1.88 -1.93; Ti 4.81 -1.88 -1.93; Si 0.02 -3.85 -3.96; Ti -2.37 1.18 -4.88; Ti 2.41 1.17 -4.88; Ti 3.61 1.07 4.13; Ti 0.04 4.04 4.14; Si 0.03 0.25 -5.84; Si -3.55 0.13 5.09; Si -2.37 -2.83 5.09; Si -1.17 -0.87 6.13; Ti -3.56 -1.79 -4.89; Si 2.42 -2.83 5.10; Ti -5.96 1.07 -1.94; Si 6.00 1.99 -0.90; Ti 5.96 -2.04 1.10; Si -2.37 3.11 5.08; Si 2.41 3.10 5.09; Si 0.04 2.09 6.13; Ti -1.18 -4.85 4.13; Si -4.76 2.10 -3.93; Si -1.18 5.07 -3.95; Ti 1.23 4.14 -4.90; Si 4.80 2.09 -3.93; Si -1.18 -2.71 -5.85; Ti -4.74 -1.89 4.13; Ti 4.82 -1.88 4.14; Si 6.01 0.15 -2.89; Si -1.17 3.22 -5.85; Si 6.00 2.00 3.10; Si 3.61 -0.87 6.13; Si -5.95 -0.87 -3.93; Si 0.03 -3.84 6.14; Ti -7.11 0.94 1.10; Si -7.14 -0.96 -0.90; Si -2.37 -0.76 -6.88; Si 7.20 -0.97 -0.89; Si 2.40 -0.76 -6.88; Si 1.23 2.20 -6.88; Ti -5.95 1.06 4.15; Si 3.60 -2.71 -5.84; Ti 7.23 0.94 1.10; Ti 1.23 -1.80 7.08; Si -4.75 0.25 -5.84; Ti -2.36 1.17 7.08; Si 4.80 0.26 -5.84; Ti 2.42 1.17 7.08; Si 3.60 3.21 -5.84; Si -7.14 -0.97 3.10; Si 6.02 0.14 5.09; Si 7.21 -0.97 3.10; Si 1.23 -3.72 -6.89; Ti 5.99 -1.78 -4.90; Ti 0.04 -1.69 -7.84; Ti -1.18 1.27 -7.83; Si -4.74 2.09 6.13; Si -1.17 5.05 6.13; Si 0.04 0.25 8.03; Si -3.55 2.20 -6.89; Si 4.81 2.09 6.13; Ti -3.55 -1.80 7.08; Si 0.03 -5.67 -5.85; Ti 1.23 4.12 7.08; Si -1.17 -2.71 8.03; Si -5.95 -0.88 6.13; Ti 3.59 1.27 -7.84; Si -1.17 3.21 8.03; Ti -7.14 1.17 -4.89; Ti 7.18 1.17 -4.89; Si -8.32 0.15 -2.90; Ti 0.04 4.23 -7.84; Si 1.22 0.34 -8.87; Ti -1.18 -4.66 -7.84; Si 3.61 -2.71 8.03; Ti -4.74 -1.69 -7.83; Si -4.74 0.25 8.04; Ti 4.82 -1.69 -7.83; Si 4.81 0.25 8.04; Si 3.61 3.21 8.03; Si 6.00 2.20 -6.89; Si -2.37 -0.76 9.08; Si 1.23 2.20 9.08; Si 2.41 -0.76 9.08; Ti 6.00 -1.79 7.08; Si -9.52 0.00 -0.06; Si -2.36 -2.62 -8.87; Si 2.42 -2.62 -8.87; Si -3.56 0.34 -8.87; Si -2.36 3.31 -8.87; Si -8.33 0.13 5.10; Si 2.42 3.31 -8.87; Si -9.52 -0.01 2.25; Si -1.18 -0.62 -9.71; Si 0.04 -5.68 8.04; Si 1.23 -3.72 9.08; Ti -5.96 1.27 -7.83; Si -7.15 -0.76 -6.89; Si 7.19 -0.76 -6.89; Si 0.04 2.35 -9.71; Si -3.55 2.20 9.08; Ti -7.14 1.17 7.09; Ti 7.20 1.17 7.08; Ti 0.04 -1.69 10.03; Ti -1.18 1.27 10.03; Si 0.04 -3.58 -9.71; Si 3.60 -0.62 -9.71; Si -3.55 -3.72 9.08; Si 5.99 0.34 -8.87; Ti 3.60 1.27 10.03; Ti 0.04 4.23 10.03; Ti 1.18 -1.55 -10.86; Si -4.74 2.34 -9.71; Si 4.82 2.35 -9.71; Ti -1.18 -4.66 10.03; Si 1.22 0.34 11.06; Ti -2.32 1.41 -10.86; Ti -4.74 -1.69 10.03; Ti 2.46 1.41 -10.86; Ti 4.82 -1.69 10.03; Si -5.96 -0.62 -9.71; Ti -3.60 -1.56 -10.86; Si -7.15 -0.77 9.08; Si 7.19 -0.76 9.08; Si -2.36 -2.62 11.06; Si 2.42 -2.62 11.06; Si -3.56 0.34 11.06; Ti -5.96 1.27 10.03; Ti 1.18 4.37 -10.86; Si -2.36 3.31 11.06; Si 2.42 3.31 11.06; Si -1.18 -0.62 11.90; Si 0.04 2.35 11.90; Si -8.34 0.34 -8.87; Si 0.04 -3.58 11.90; Si 3.60 -0.62 11.90; Ti 5.96 -1.55 -10.86; Si 5.99 0.34 11.06; Si 8.38 -0.62 -9.71; Si -4.74 2.34 11.90; Si 4.82 2.35 11.90; Ti -7.10 1.41 -10.86; Ti 7.23 1.41 -10.86; Si -5.96 -0.62 11.90; Si -8.34 0.34 11.06; Si 8.38 -0.62 11.90"}, "run_times": ["relaxations with the learned potential PET-MAD, which propose the guest's sites, 3 runs (96 to 192 atoms): 31 to 371 s each on 16 vCPUs (AMD EPYC, Intel Xeon).", "r²SCAN relaxation, 13 runs (96 to 192 atoms): 57 to 2,213 s each on 8 vCPUs (AMD EPYC, Intel Xeon).", "r²SCAN single point, with a search for lower electronic states, in the DFT code, 2 runs (96 atoms): 409 to 456 s each on 8 vCPUs (AMD EPYC).", "PBEsol stresses of the perfect crystal, for its lattice, in the DFT code (6 atoms): 76 s on 16 vCPUs (AMD EPYC).", "PBEsol single point, with a search for lower electronic states, in the DFT code, 2 runs (96 atoms): 123 to 213 s each on 8 vCPUs (AMD EPYC).", "RPBE stresses of the perfect crystal, for its lattice, in the DFT code (6 atoms): 59 s on 16 vCPUs (AMD EPYC).", "RPBE single point, with a search for lower electronic states, in the DFT code, 2 runs (96 atoms): 135 to 141 s each on 8 vCPUs (AMD EPYC).", "r²SCAN single point, with a search for lower electronic states, in the DFT code, 4 runs (192 atoms): 33 to 95 s each on one H200.", "r²SCAN single point, with a search for lower electronic states, in the DFT code, 2 runs (192 atoms): 684 to 1,051 s each on 16 vCPUs (AMD EPYC, Intel Xeon).", "PBEsol single point, with a search for lower electronic states, in the DFT code, 5 runs (192 atoms): 20 to 27 s each on one H200.", "RPBE single point, with a search for lower electronic states, in the DFT code, 5 runs (192 atoms): 19 to 29 s each on one H200."]}